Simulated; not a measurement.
{"molecule": "TeHCl", "what": "The cross section and rate for the ionisation of chlorohydridotellurium by electrons, with its polarisability, in the gas", "formula": "HClTe", "about": "Each species is calculated as one molecule in vacuum, in its lowest form found. Molecules are chosen to fill series, and some have never been made.", "series": ["The ions of MHCl, in the gas", "The ions of TeClX, in the gas", "The ions of TeHX, in the gas", "The ions of TeH₂₋ₙClₙ, in the gas"], "method": {"structure": "The lowest form found of the neutral, a singlet, from starts that the learned potential OrbMol-v2 proposed. It was relaxed in ωB97X-D3(BJ), in PySCF.", "cross_section": "The binary-encounter-Bethe (BEB) model of Kim and Rudd (Phys. Rev. A 50, 3954), a formula with no fitted constant, on the binding and kinetic energies of Hartree–Fock orbitals from PySCF 2.15.1. Those are in def2-TZVP. The level with the largest share (93%) of the orbital that ωB97X-D3(BJ)'s ion lacks is moved to ωB97M-V's vertical ionisation energy, as is any that lies above that, and the others keep Hartree–Fock's energies, which are often too deep. The rates depend strongly on those levels, so they're rougher than the peak. It's the total over all the ions that a collision gives, but leaves out excitation followed by autoionisation. Orbitals of like energies are listed together. Atoms beyond Ne have that basis uncontracted, and SBKJC core potentials, after Huo and Kim (Chem. Phys. Lett. 319, 576). Ionisation from those cores is left out.", "on_G₀W₀'s_levels": "The same sum, on ωB97X-D3(BJ)'s orbitals in that basis, with their binding energies from PySCF's G₀W₀ (density-fitted, by analytic continuation), and with no level moved. Each estimates a band of the photoelectron spectrum, without spin–orbit coupling, though beyond about 20 eV a real band often breaks up into satellites. Levels that DFT puts deeper than 40 eV only keep DFT's energies, and are marked so. A level's make-up is Löwdin's, in the free atoms' orbitals.", "dipole_and_polarisability": "ωB97M-V without its VV10 term, in PySCF, with all electrons in x2c-TZVPPall and diffuse functions. The polarisability is the electronic part alone, from the dipole in small static fields."}, "checks_against_measurements": ["On 13 measured peak cross sections of main-group molecules (etchants, CO2 and halides of Si, Ga, Ge and Sn), BEB on Hartree–Fock's levels is off by a mean of 1.54 Å² (20.6%), and it misses the limits that were set beforehand (20% in values, 50% in their differences, and 85% of those with the right sign). Its mean signed error is -9.8%, and its largest is 3.71 Å². Its differences between related molecules are 38% off, and 10 of the 11 that are clearly not zero have the right sign. On those 13, BEB on G₀W₀'s levels is off by 22.7%, and misses the limits too. On 7 more (alcohols, oxides of nitrogen and C2H2), which are too few to judge, the two are off by 12.5% and 20.6%, or 16.1% and 19.5% with a rough value for SiMe4.", "The rates, and the cross sections away from the peak, aren't checked.", "On 240 measured photoelectron bands up to 20 eV, of 50 small closed-shell molecules with no metal (matched in order), G₀W₀ is off by a mean of 0.24 eV (1.6%) and at most 1.0 eV, which passes the limit of 3% that was set beforehand. On 58 measured first bands of closed shells, many with heavy atoms, G₀W₀ is off by a mean of 0.15 eV (1.3%) and at most 0.5 eV, which passes the limit of 3% that was set beforehand. Radicals' aren't checked.", "On 16 measured polarisabilities (of hydrides, halides, three metallocenes and OsO4), ωB97M-V is off by a mean of 0.31 Å³ (3.6%), which passes the limit of 6% that was set beforehand, as do its trends. It had no case like this one, so this counts as unchecked."], "vertical_ionisation_energy_eV": {"ωB97M-V": 8.96, "PBE0-D3(BJ)": 8.89, "r²SCAN-D4": 8.82, "B2GP-PLYP-D3(BJ)": 8.89, "CCSD(T)": 8.94}, "Hartree–Fock_orbitals_[binding_eV,kinetic_eV,electrons]": [[8.8, 13.8, 2, "moved to the ionisation energy"], [11.9, 19.7, 2], [13.3, 20.2, 4], [14.6, 17.1, 2], [22.4, 11.3, 2], [29.7, 13.4, 2]], "BEB_cross_section_Å²": {"10 eV": 0.28, "12 eV": 0.824, "15 eV": 2.12, "20 eV": 4.36, "30 eV": 6.94, "50 eV": 8.57, "70 eV": 8.59, "100 eV": 7.95, "200 eV": 5.87, "500 eV": 3.25, "1000 eV": 1.92}, "its_peak": {"eV": 59, "Å²": 8.67}, "BEB_rate_coefficient_for_Maxwellian_electrons_m³_per_s": {"kT = 2 eV": {"value": 4.3e-16, "with_the_methods'_highest_and_lowest_ionisation_energies": [4.3e-16, 4.7e-16]}, "kT = 3 eV": {"value": 2.9e-15, "with_the_methods'_highest_and_lowest_ionisation_energies": [2.9e-15, 3.1e-15]}, "kT = 5 eV": {"value": 1.6e-14, "with_the_methods'_highest_and_lowest_ionisation_energies": [1.6e-14, 1.7e-14]}, "kT = 10 eV": {"value": 7.3e-14, "with_the_methods'_highest_and_lowest_ionisation_energies": [7.3e-14, 7.4e-14]}}, "on_G₀W₀'s_levels": {"G₀W₀_levels_[binding_eV,kinetic_eV,electrons,make-up]": [[8.8, 14.6, 2, "84% Te 5p"], [11.5, 21.2, 2, "66% Cl 3p"], [12.4, 20.4, 2, "84% Cl 3p"], [12.9, 18.3, 2, "56% Cl 3p, 32% Te 5p"], [14.0, 17.1, 2, "40% Cl 3p, 33% Te 5p"], [20.3, 11.8, 2, "65% Te 5s"], [25.4, 13.2, 2, "80% Cl 3s"]], "BEB_cross_section_Å²": {"10 eV": 0.34, "12 eV": 0.941, "15 eV": 2.48, "20 eV": 4.84, "30 eV": 7.66, "50 eV": 9.33, "70 eV": 9.29, "100 eV": 8.56, "200 eV": 6.28, "500 eV": 3.46, "1000 eV": 2.04}, "its_peak": {"eV": 58, "Å²": 9.41}, "BEB_rate_coefficient_for_Maxwellian_electrons_m³_per_s": {"kT = 2 eV": 5e-16, "kT = 3 eV": 3.4e-15, "kT = 5 eV": 1.8e-14, "kT = 10 eV": 8.1e-14}, "agreement": "Its first level, at 8.77 eV, is 2% below ωB97M-V's vertical ionisation energy without its spin–orbit shift. Its peak is 8% above that on Hartree–Fock's levels, and its rate at kT = 3 eV is 15% above theirs."}, "in_ωB97M-V": {"dipole_moment_D": 1.82, "mean_polarisability_Å³": 8.23}, "atoms_in_ωB97X-D3(BJ)_Å": "Te 0.000 0.000 0.000; H 0.042 -1.540 0.598; Cl 2.298 0.293 0.175", "run_times": ["ωB97X-D3(BJ) relaxations of a neutral species, with its vibrations, and its single points in four functionals and with spin–orbit coupling, and its ions at that structure, its Hartree–Fock orbitals and its dipole in small fields, in PySCF (3 atoms): 129 s on 4 vCPUs (AMD EPYC).", "ωB97X-D3(BJ) single points of a neutral and its cation, with the neutral's Hartree–Fock orbitals and G0W0 levels, in PySCF (3 atoms): 20 s on 4 vCPUs (AMD EPYC)."]}